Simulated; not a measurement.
{"formula": "Ca2CrVO6", "space_group": "P2_1/c", "property": "electronic permittivity and Born charges", "method": {"name": "HSE06 perturbation theory, with the ions held, on the structure from r²SCAN+U (U = 1 eV on Cr and 1 eV on V), in its magnetic order", "program": "dft", "known_error": "In our tests of HSE06 on 15 magnetic insulators, beside four in which it gave no value or didn't finish, the electronic permittivity was typically 6% from the measured one, and no crystal's mean error was much over 10%, except in two compounds of Eu, whose values were 20 and 51% too high."}, "notes": ["The indices and the reflectance, at normal incidence, hold well below the gap and above the vibrations, and the polarisability is by Clausius and Mossotti's relation. A single permittivity is a mean over directions, and the single index and the reflectance follow from the mean electronic permittivity. The principal indices are listed lowest first, and the birefringence is their spread.", "Tensors have x along a and y in the plane of a and b, and a Born tensor is that of the atom at its site's listed position, with a row for each direction of the field. An element's sites are numbered in the structure's order.", "The structure's stability wasn't tested in HSE06.", "The remaining notes are on the crystal's structure and ground state.", "In our tests on oxides, the gap in r²SCAN with a U missed measured ones by 0.5 eV on average, and was about as often too wide as too narrow.", "r²SCAN+U can choose the wrong magnetic order, or give one to a crystal that really has none."], "caution": "Some of these results are doubtful; see the notes after them.", "structure": {"cell": {"a": 5.29, "b": 5.354, "c": 9.18, "beta": 125.14}, "sites": [["Ca", "4e", 0.2569, 0.0397, 0.7495], ["Cr", "2a", 0, 0, 0], ["V", "2d", 0.5, 0, 0.5], ["O", "4e", 0.1872, 0.014, 0.2559], ["O", "4e", 0.2522, 0.7057, 0.0352], ["O", "4e", 0.332, 0.2174, 0.0364]], "relaxed_in": "r²SCAN+U (U = 1 eV on Cr and 1 eV on V)", "starting_structure": "a calculated one from the Alexandria database"}, "values": {"electronic_permittivity": 6.11, "refractive_index": 2.47, "principal_refractive_indices": [2.455, 2.471, 2.486], "birefringence": 0.031, "reflectance_below_the_gap": 0.18, "electronic_polarisability_Å3_per_formula_unit": 16.0, "electronic_permittivity_tensor": [[6.03, 0, -0.02], [0, 6.11, 0], [-0.02, 0, 6.18]], "born_charges_e": [{"site": "Ca", "mean": 2.47, "tensor": [[2.49, -0.15, -0.1], [-0.19, 2.45, 0.06], [0.07, 0.14, 2.46]]}, {"site": "Cr", "mean": 4.23, "tensor": [[4.22, -0.27, 0.33], [0.22, 4.28, 0.01], [-0.25, 0.04, 4.2]]}, {"site": "V", "mean": 8.24, "tensor": [[8.19, -0.65, -0.82], [0.5, 8.24, -0.04], [0.68, -0.17, 8.27]]}, {"site": "O1", "mean": -2.9, "tensor": [[-1.84, 0.04, -0.23], [-0.11, -1.66, 0.07], [-0.55, 0.18, -5.18]]}, {"site": "O2", "mean": -2.89, "tensor": [[-3.71, 1.54, 0.28], [1.79, -3.21, -0.22], [0.15, -0.05, -1.75]]}, {"site": "O3", "mean": -2.91, "tensor": [[-3.14, -1.78, 0.29], [-1.61, -3.84, 0.37], [0.11, 0.2, -1.76]]}]}, "ground_state": {"method": "r²SCAN+U", "program": "dft", "energy_above_hull_meV_per_atom": 41, "magnetic_order": "antiferromagnetic"}, "notes_on_the_results": {"notes": ["Where the gap without exact exchange is narrow or closed, as it is here, HSE06's electronic permittivity can be far off."]}, "run_times": {"this_property": ["HSE06 single point (20 atoms, 36 k-points, spin-polarised): 77 s on 16 vCPUs (Intel Xeon).", "HSE06 DFPT permittivity and Born charges with their ground state (20 atoms, 36 k-points, further k-points of its own for the field's response, spin-polarised): 15 min on 32 vCPUs (Intel Xeon).", "Together these used 8.3 vCPU-hours."]}}